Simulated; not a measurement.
{"formula": "Ba2Ca2Sb2S", "space_group": "I4/mmm", "property": "orbital make-up of the electronic states", "method": {"name": "r²SCAN+rVV10, with Löwdin's projections of the states", "program": "our DFT code", "known_error": "In our tests on 61 crystals, our DFT code and VASP agreed within 0.05 eV on a centre and 1 point on a share nine times in ten, but another choice of orbitals often changes a share by 10 to 60% of itself, and typically moves a centre by 0.1 eV, or by 0.3 for an early metal's d and 0.7 for a metal's p."}, "notes": ["Our DFT code projects the states on free atoms' orbitals, made orthogonal by Löwdin's method, and our own script averages over energy, so counts and shares are approximate.", "A shell's centre is the mean energy of the middle 80% of its filled states, over all its element's atoms, and its marks are the means around their 10% and 90% points. Its count includes its share of the bonds, so a formally empty shell has one too.", "Energies are from the valence-band top, and states are counted down to −17 eV. A shell may have gaps between its marks, so its centre is a mean and needn't be a level. Weight in a distant band can pull a mark far out, and the centre too.", "The shares of the highest filled and the lowest empty state are means over any states that are degenerate with them. Those within 0.3 eV can differ, since a flatter band nearby can outweigh that state.", "The rest of the states lies in shells that aren't named, such as most elements' outer s, or in no orbital, as between the atoms. Most metals' empty p shells aren't projected on, so their neighbours' counts and shares take in part of that weight.", "The empty d shells of Ba and Ca are projected on for the shares, and not for the counts.", "The d shells of Ba and Ca are wide enough to take in part of the neighbours' states, so their weight in the filled states can be too high.", "These states are calculated without spin–orbit coupling, which would split Ba 5p and Sb 5p.", "The remaining notes are on the crystal's structure and ground state.", "Without spin–orbit coupling, a narrow gap in r²SCAN+rVV10 of a compound of Sb, Te, Hg or Tl can be too wide as well as too narrow.", "With spin–orbit coupling a gap in r²SCAN+rVV10 is usually too narrow, so it needn't be nearer the real one than the gap without."], "structure": {"cell": {"a": 5.221, "c": 17.949}, "sites": [["Ba", "4e", 0, 0, 0.1742], ["Ca", "4c", 0, 0.5, 0], ["Sb", "4e", 0, 0, 0.3738], ["S", "2a", 0, 0, 0]], "relaxed_in": "r²SCAN+rVV10", "starting_structure": "a calculated one from the Alexandria database"}, "values": {"filled_shells": {"Ba 5p": {"electrons_per_atom": 6.0, "centre_eV": -13.6, "lower_mark_eV": -13.9, "upper_mark_eV": -13.2}, "Sb 5s": {"electrons_per_atom": 1.8, "centre_eV": -7.88, "lower_mark_eV": -8.1, "upper_mark_eV": -7.6}, "Sb 5p": {"electrons_per_atom": 4.9, "centre_eV": -1.02, "lower_mark_eV": -1.8, "upper_mark_eV": -0.4}, "S 3p": {"electrons_per_atom": 5.4, "centre_eV": -3.62, "lower_mark_eV": -4.3, "upper_mark_eV": -2.7}}, "shares_within_0.3_eV_of_the_valence_band_top_percent": {"Sb 5p": 77, "Ba 5d": 11, "S 3p": 5, "Ca 3d": 2, "the rest": 4}, "shares_within_0.3_eV_of_the_conduction_band_bottom_percent": {"Ba 5d": 81, "Ca 3d": 8, "Sb 5p": 5, "the rest": 6}, "shares_of_the_highest_filled_state_percent": {"Sb 5p": 92, "S 3p": 4, "the rest": 3}, "shares_of_the_lowest_empty_state_percent": {"Ba 5d": 83, "Ca 3d": 10, "the rest": 7}}, "ground_state": {"method": "r²SCAN+rVV10", "program": "our DFT code", "energy_above_hull_meV_per_atom": 0, "magnetic_order": "none"}, "notes_on_the_results": {"notes": ["The highest energy at which Ba 5p holds most of the states is −13.50 eV, and the next band begins 0.60 eV above that."]}, "run_times": {"this_property": ["Our DFT code, r²SCAN+rVV10 single point with density of states, 2 runs (7 atoms, 6×6×6 k-mesh, 11×11×11 k-mesh for the density of states): 14 to 18 s each on 16 vCPUs (AMD EPYC).", "Of these, the runs added for the analysis of the shells (methods run: r²SCAN+rVV10) used 3.7 vCPU-minutes.", "Of these, the runs added for the analysis of the band edges (methods run: r²SCAN+rVV10) used 4.8 vCPU-minutes.", "A calculation may also rest on runs that weren't added for it."]}}